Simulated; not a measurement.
{"formula": "BaAgAuGeS4", "space_group": "C2", "property": "Raman spectrum", "method": {"name": "harmonic modes at Γ, from force constants by displacements in r²SCAN+rVV10, and Born charges and Raman tensors by perturbation theory in r²SCAN, with Placzek's formula for a powder's areas at 532 nm and 300 K, off resonance", "program": "The DFT code, with our own scripts for the modes, their symmetries and their areas", "known_error": "In our tests on 40 insulators, half of 110 measured Raman lines were met within 1.4%, and nine in ten within 7%; the line of largest area was the one that is measured strongest in 8 of 10 crystals (whose spectra we took from memory), and no efficiency was set against a measured one."}, "notes": ["Strongest means of largest area. Widths aren't calculated, and a narrow line may stand taller.", "Only a few kinds of bond are examined in naming a mode's motion, so it may also stretch others.", "Stability away from Γ wasn't calculated.", "The values leave out spin–orbit coupling.", "The remaining notes are on the crystal's structure and ground state.", "r²SCAN+rVV10 puts Cu's and Ag's filled d levels too high, so such a compound's gap is typically 0.6 to 1.1 eV too narrow, and can close."], "caution": "Some of these results are doubtful; see the notes after them.", "structure": {"cell": {"a": 9.522, "b": 8.074, "c": 6.59, "beta": 130.75}, "sites": [["Ag", "2a", 0, 0, 0], ["Ba", "2b", 0, 0.3073, 0.5], ["Au", "2a", 0, 0.6407, 0], ["Ge", "2b", 0, 0.8124, 0.5], ["S", "4c", 0.1765, 0.6514, 0.8682], ["S", "4c", 0.1816, 0.9718, 0.486]], "relaxed_in": "r²SCAN+rVV10", "starting_structure": "a calculated one from the Open Quantum Materials Database"}, "values": {"lines_allowed_by_symmetry": 21, "strongest_line_cm-1": 347, "strongest_line_percent_of_area": 29, "strongest_line_efficiency_1e-9_per_cm_per_sr": 2100, "total_efficiency_1e-9_per_cm_per_sr": 7200, "lines": [{"frequency_cm-1": 43, "symmetry": "B", "area_percent_of_strongest": null, "kinetic_energy_and_motion": "Ba 51%, Ag 20%, S 15%"}, {"frequency_cm-1": 47, "symmetry": "B", "area_percent_of_strongest": null, "kinetic_energy_and_motion": "Ag 64%, Au 25%"}, {"frequency_cm-1": 50, "symmetry": "B", "area_percent_of_strongest": 28, "kinetic_energy_and_motion": "Ba 58%, Au 21%"}, {"frequency_cm-1": 62, "symmetry": "A", "area_percent_of_strongest": 10, "kinetic_energy_and_motion": "Ba 38%, Ag 29%, Au 21%"}, {"frequency_cm-1": 73, "symmetry": "B", "area_percent_of_strongest": 27, "kinetic_energy_and_motion": "Au 46%, Ag 25%, S 16%"}, {"frequency_cm-1": 87, "symmetry": "A", "area_percent_of_strongest": 16, "kinetic_energy_and_motion": "Ag 54%, Au 43%"}, {"frequency_cm-1": 97, "symmetry": "B", "area_percent_of_strongest": "<1", "kinetic_energy_and_motion": "Ge 36%, S 23%, Ba 17%"}, {"frequency_cm-1": 117, "symmetry": "A", "area_percent_of_strongest": 1, "kinetic_energy_and_motion": "Ge 34%, Ba 34%, S 27%"}, {"frequency_cm-1": 142, "symmetry": "B", "area_percent_of_strongest": "<1", "kinetic_energy_and_motion": "S 72%"}, {"frequency_cm-1": 159, "symmetry": "B", "area_percent_of_strongest": 4, "kinetic_energy_and_motion": "S 43%, Ge 38%"}, {"frequency_cm-1": 173, "symmetry": "B", "area_percent_of_strongest": 2, "kinetic_energy_and_motion": "S 78%"}, {"frequency_cm-1": 182, "symmetry": "A", "area_percent_of_strongest": 5, "kinetic_energy_and_motion": "S 98%"}, {"frequency_cm-1": 211, "symmetry": "A", "area_percent_of_strongest": 9, "kinetic_energy_and_motion": "S 85%"}, {"frequency_cm-1": 228, "symmetry": "A", "area_percent_of_strongest": 32, "kinetic_energy_and_motion": "S 94%"}, {"frequency_cm-1": 266, "symmetry": "B", "area_percent_of_strongest": 13, "kinetic_energy_and_motion": "S 72%, Ag 23%"}, {"frequency_cm-1": 302, "symmetry": "A", "area_percent_of_strongest": 51, "kinetic_energy_and_motion": "S 98%; stretches Au–S"}, {"frequency_cm-1": 312, "symmetry": "B", "area_percent_of_strongest": 9, "kinetic_energy_and_motion": "S 78%; stretches Au–S"}, {"frequency_cm-1": 347, "symmetry": "A", "area_percent_of_strongest": 100, "kinetic_energy_and_motion": "S 96%; stretches Ge–S"}, {"frequency_cm-1": 364, "symmetry": "B", "area_percent_of_strongest": 6, "kinetic_energy_and_motion": "S 73%, Ge 26%; stretches Ge–S"}, {"frequency_cm-1": 384, "symmetry": "A", "area_percent_of_strongest": 21, "kinetic_energy_and_motion": "S 74%, Ge 25%; stretches Ge–S"}, {"frequency_cm-1": 396, "symmetry": "B", "area_percent_of_strongest": 7, "kinetic_energy_and_motion": "S 70%, Ge 30%; stretches Ge–S"}], "optical_modes_by_where_symmetry_allows_them": {"Raman and infrared": "9A + 12B"}, "mean_electronic_permittivity": 6.23}, "ground_state": {"method": "r²SCAN+rVV10", "program": "dft", "energy_above_hull_meV_per_atom": 10, "magnetic_order": "none"}, "notes_on_the_results": {"notes": ["Its lines under 50 cm⁻¹ aren't counted among the strongest, in the shares or in the efficiencies. They lie close to the laser's own line, and their areas go nearly as the inverse square of an unsure frequency. As calculated, and in percent of the strongest line above 50 cm⁻¹, those areas are 10 at 43 and 106 at 47 cm⁻¹.", "In the vibration at 347 cm⁻¹, with the largest move of an atom taken as 0.1 Å, the first-order changes of length include +0.03 to +0.11 Å for Ge–S (2.21 to 2.25 Å long, and changing most at 2.25), −0.04 Å for Au–S (2.34 Å long), −0.02 to −0.01 Å for Ag–S (2.46 to 2.87 Å long, and changing most at 2.87) and −0.06 to 0.00 Å for Ba–S (3.25 to 3.42 Å long, and changing most at 3.42).", "For the three strongest lines above 50 cm⁻¹, the sites with at least 15% of the kinetic energy are: S1 (79%) and S2 (17%) in the A line at 347 cm⁻¹; S1 (97%) in the A line at 302 cm⁻¹; S2 (92%) in the A line at 228 cm⁻¹. An element's sites are numbered in the structure's order.", "With a least direct gap of only 0.90 eV in r²SCAN+rVV10, the Raman strengths are rough, and in our test a gap of 1.2 eV gave ZnO the wrong strongest line. They grow fast as a gap narrows, so any error in the gap shows in them, and a laser of 2.33 eV that is near the real gap, or above it, gives other strengths, by resonance.", "Polar modes are given at their transverse frequencies, with only the Raman area that is scattered within about 15 cm⁻¹ of those. Their longitudinal and oblique waves scatter at other frequencies, up to 414 cm⁻¹, and are left out of the lines, the total and the shares."]}, "run_times": {"this_property": ["r²SCAN+rVV10 finite-difference Γ-point phonons with their ground state (8 atoms, 5×5×5 k-mesh): 98 s on 16 vCPUs (AMD EPYC).", "r²SCAN DFPT permittivity and Born charges with their ground state (8 atoms, 5×5×5 k-mesh, further k-points of its own for the field's response): 31 s on 16 vCPUs (AMD EPYC).", "r²SCAN DFPT Raman tensors and χ⁽²⁾ with their ground state (8 atoms, 4×4×4 k-mesh, 448-point k-mesh for the density and further k-points of its own for the field's response): 7.2 min on 16 vCPUs (AMD EPYC).", "Together these used 2.5 vCPU-hours."]}}